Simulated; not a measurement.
{"formula": "Zr3Co2Si4", "space_group": "C2/m", "property": "magnetic ground state among collinear orders", "method": {"name": "r²SCAN", "program": "dft", "known_error": "On metals of V to Ni other than oxides and halides in our tests, it told rightly whether a magnet has a net moment or is an antiferromagnet in 82 of 96, made strong magnets' net moments 14% too large on average, and gave moments to 13 of 22 that have no magnetic order. Its competing phases and elements may have used any of our builds. Put on one zero, their energies agreed within 0.13 meV per atom in nine of ten, but about one magnetic run in fifty ended in another state."}, "notes": ["The moments are spins alone, and a site's is that within a sphere whose radius is about 0.4 of its atom's shortest bond.", "A label such as Zr2 counts that element's sites, in the structure's order.", "r²SCAN puts the magnetic metals Cr, Fe and Co too low in energy beside many of their compounds, so one that has been made can seem unstable, most of all where that element is among its competing phases.", "Plain r²SCAN's moments in the antiferromagnetic metals that we tested were about right where the measured ones are large, but 1 to 2 μB too high where those are about 2 μB or less. Plain r²SCAN also gives moments, small or large, to many metals that have no magnetic order."], "caution": "Some of these results are doubtful; see the notes after them.", "values": {"magnetic_order": "antiferromagnetic", "kind_of_order_is_decided_in_this_method": true, "net_moment_μB_per_formula_unit": 0.0, "site_moments_μB": {"Zr2": [0.04, -0.04], "Co": [0.91, -0.91]}, "list_of_orders": [{"order": "the ground state's order (spins opposed in none of the Co–Co pairs at 2.86 Å, all at 4.75 Å and all at 5.54 Å)", "energy_meV_per_magnetic_atom": -16.7}, {"order": "spins opposed in none of the Co–Co pairs at 2.86 Å, none at 4.75 Å and all at 5.54 Å", "energy_meV_per_magnetic_atom": -7.0}, {"order": "parallel spins", "energy_meV_per_magnetic_atom": 0}, {"order": "spins opposed in none of the Co–Co pairs at 2.86 Å, all at 4.75 Å and none at 5.54 Å", "energy_meV_per_magnetic_atom": 7.2}, {"order": "spins opposed in all of the Co–Co pairs at 2.86 Å, all at 4.75 Å and all at 5.54 Å (0.6 μB on Co)", "energy_meV_per_magnetic_atom": 51}]}, "structure": {"cell": {"a": 9.833, "b": 3.914, "c": 7.548, "beta": 108.15}, "sites": [["Zr", "2a", 0, 0, 0], ["Zr", "4i", 0.3745, 0, 0.3055], ["Co", "4i", 0.3145, 0, 0.6405], ["Si", "4i", 0.0906, 0, 0.4075], ["Si", "4i", 0.2839, 0, 0.9254]], "relaxed_in": "r²SCAN", "starting_structure": "a calculated one from the Alexandria database"}, "ground_state": {"method": "r²SCAN", "program": "dft", "energy_above_hull_meV_per_atom": 40}, "notes_on_the_results": {"notes": ["By their coarse meshes of k-points, the list's energies can be several meV off.", "Spins are parallel out to 3.91 Å, and opposed in all of the Co–Co pairs at 4.76 Å and in all at 5.29 Å. The spins form (100) layers 1.2 to 3.5 Å apart, two up and two down.", "This is the lowest state found from 13 collinear starts. The list's distances and energies, per Co, are from rougher runs with fewer k-points, on the structure relaxed from parallel spins. With the two compared states relaxed and with the full k-points, this state lies 17.4 meV per Co below parallel spins. The list leaves out further states, from +28 up."]}}